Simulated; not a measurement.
{"formula": "RbHg2AuCl8", "space_group": "P-1", "property": "orbital make-up of the electronic states", "method": {"name": "r²SCAN+rVV10, with Löwdin's projections of the states", "program": "our DFT code", "known_error": "In our tests on 61 crystals, our DFT code and VASP agreed within 0.05 eV on a centre and 1 point on a share nine times in ten, but another choice of orbitals often changes a share by 10 to 60% of itself, and typically moves a centre by 0.1 eV, or by 0.3 for an early metal's d and 0.7 for a metal's p."}, "notes": ["Our DFT code projects the states on free atoms' orbitals, made orthogonal by Löwdin's method, and our own script averages over energy, so counts and shares are approximate.", "A shell's centre is the mean energy of the middle 80% of its filled states, over all its element's atoms, and its marks are the means around their 10% and 90% points. Its count includes its share of the bonds, so a formally empty shell has one too.", "Energies are from the valence-band top, and states are counted down to −12 eV, or −17 for Rb 4p, Hg 5d and Cl 3p. A shell may have gaps between its marks, so its centre is a mean and needn't be a level. Weight in a distant band can pull a mark far out, and the centre too.", "The shares of the highest filled and the lowest empty state are means over any states that are degenerate with them. Those within 0.3 eV can differ, since a flatter band nearby can outweigh that state.", "The rest of the states lies in shells that aren't named, such as most elements' outer s, or in no orbital, as between the atoms. Most metals' empty p shells aren't projected on, so their neighbours' counts and shares take in part of that weight.", "These states are calculated without spin–orbit coupling, which would split Au 5d, Hg 5d and Rb 4p.", "The remaining notes are on the crystal's structure and ground state.", "In our tests on compounds of Rh, Ir, Pd, Pt or Au with oxygen or a halogen, the gap in r²SCAN+rVV10 was typically 30 to 50% narrower than HSE06's, which may itself be too wide."], "values": {"filled_shells": {"Rb 4p": {"electrons_per_atom": 6.0, "centre_eV": -8.85, "lower_mark_eV": -8.9, "upper_mark_eV": -8.8}, "Hg 5d": {"electrons_per_atom": 9.9, "centre_eV": -5.38, "lower_mark_eV": -6.2, "upper_mark_eV": -3.9}, "Au 5d": {"electrons_per_atom": 9.0, "centre_eV": -3.57, "lower_mark_eV": -5.4, "upper_mark_eV": -0.8}, "Cl 3p": {"electrons_per_atom": 5.5, "centre_eV": -1.64, "lower_mark_eV": -4.3, "upper_mark_eV": -0.4}}, "shares_within_0.3_eV_of_the_valence_band_top_percent": {"Cl 3p": 84, "Au 5d": 9, "Hg 5d": 4, "the rest": 2}, "shares_within_0.3_eV_of_the_conduction_band_bottom_percent": {"Cl 3p": 63, "Au 5d": 32, "the rest": 5}, "shares_of_the_highest_filled_state_percent": {"Cl 3p": 87, "Au 5d": 8, "Hg 5d": 3, "the rest": 2}, "shares_of_the_lowest_empty_state_percent": {"Cl 3p": 62, "Au 5d": 32, "the rest": 6}}, "structure": {"cell": {"a": 6.462, "b": 6.827, "c": 8.661, "alpha": 82.06, "beta": 82.91, "gamma": 70.1}, "sites": [["Rb", "1a", 0, 0, 0], ["Hg", "2i", 0.4737, 0.4939, 0.7283], ["Au", "1b", 0, 0, 0.5], ["Cl", "2i", 0.0313, 0.7449, 0.3408], ["Cl", "2i", -0.0251, 0.7635, 0.7141], ["Cl", "2i", 0.48, 0.2501, 0.4668], ["Cl", "2i", 0.4244, 0.2741, 0.9495]], "relaxed_in": "r²SCAN+rVV10", "starting_structure": "a calculated one from the Alexandria database"}, "ground_state": {"method": "r²SCAN+rVV10", "program": "our DFT code", "energy_above_hull_meV_per_atom": 52, "magnetic_order": "none"}, "notes_on_the_results": {"notes": ["The highest energy at which Rb 4p holds most of the states is −8.76 eV, and the next band begins 2.35 eV above that."]}, "run_times": {"this_property": ["Our DFT code, r²SCAN+rVV10 single point with density of states (12 atoms, 48 k-points, 567-point k-mesh for the density of states): 75 s on 16 vCPUs (Intel Xeon)."]}}